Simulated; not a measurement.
{"property": "energy of a planar fault", "host": "GaN", "host_structure": "wurtzite", "fault": "I2 stacking fault on (0 0 0 1)", "condition": "−3% of normal strain", "series": ["The I2 stacking fault on (0 0 0 1) in wurtzite GaN, by normal strain"], "definition": "The energy is the excess over the perfect crystal, for each unit of the fault's area. The strain lies along the normal, with the plane's lattice held. Every functional's energy is at r²SCAN's constant normal stress, and counts the work done against that, which is most of the strain's effect, so their agreement on it says little.", "method": "r²SCAN, with plane waves and PAW, in a periodic cell of 40 atoms with no vacuum, and one fault in its 50 Å. The stacking defines the structure, so none was searched for. The atoms and the cell relaxed along the normal, keeping the threefold symmetry. The plane waves faded out smoothly about a cutoff of 510 eV, with Gaussian smearing of 0.01 eV, and energies are taken to zero width. It was relaxed on 9×9×1 k-points, and its energy is on 14×14×1 (generalised). The DFT code's search for lower electronic states ran on each final structure, and included magnetic ones. HSE06, PBEsol and LDA repeated it as single points on r²SCAN's structures, at 480, 480 and 480 eV. The structures were scaled by 1.000 for PBEsol and 0.991 for LDA, which brings the pure host to that functional's own volume. HSE06 took the coarser mesh, and its energies add r²SCAN's change from that to the finer one. TASK gave band edges alone. There is no spin–orbit coupling, and no vibration or temperature. Neighbours are listed out to 2.37 Å, or to 1.22 times the nearest one's distance if that is more.", "known_errors": "Against measured intrinsic, I2 and single Shockley faults in 20 semiconductors, the median error was 10% (6 mJ/m²) in r²SCAN, 11% in HSE06, 18% in PBEsol and 29% in LDA. r²SCAN missed by a factor of 1.7 to 4.6 in ZnO, where it was low, and in GaN, InN, BeO, ZnS and ZnSe, where it was high. Other stackings' energies weren't checked. Cells half as long again moved 14 faults' energies by 1.2 mJ/m² (0.5%) on average, and at most by 9 (2.5%). The effect of strain or of carriers hasn't been checked against measurements.", "fault_energy_mJ_per_m2": {"r2SCAN": 67.4, "HSE06": 92.5, "PBEsol": 56.4, "LDA": 50.4}, "agreement": "The methods agree on the sign. They span 42.1, or 63% of their mean size.", "band_edges": {"about": "These are one-electron levels of the repeated cell, with no exciton. Each shift is from the perfect crystal's edge, aligned by the atoms' potentials midway between faults, and a narrowing over the gap means that the bands overlap. r²SCAN looked for the edges at the crystal's valleys and along lines of the plane's zone, and the other functionals took its best k-points, which are in the cell's first two reciprocal vectors. A share is a level's within 6 Å of a fault's middle, where 25% of the atoms lie. A level that the fault binds weakly or repels depends on the faults' spacing, and on the field that their steps of potential leave between them. A shift away from the gap comes from the repetition, and a lone fault has none. Against 12 measured falls of an exciton's energy at stacking faults, HSE06's narrowing had a median error of 23% (0.03 eV). It was within 15% for six of seven faults in 4H-SiC and 78% too large for the (4,1) fault, and 31 to 52% too small in GaN, ZnO and GaAs. Other boundaries' levels weren't checked. Cells half as long again moved five narrowings by 0.02 eV (14%) on average, and more than doubled 3C-SiC's, which is polar.", "HSE06": {"perfect_gap_eV": 3.404, "narrowing_eV": 0.079, "last_filled_level": {"shift_eV": 0.02, "share_near_a_fault": 0.29, "k_in_the_plane": [0.0, 0.0]}, "first_empty_level": {"shift_eV": -0.059, "share_near_a_fault": 0.41, "k_in_the_plane": [0.0, 0.0]}}, "r2SCAN": {"perfect_gap_eV": 2.534, "narrowing_eV": 0.072, "last_filled_level": {"shift_eV": 0.019, "share_near_a_fault": 0.29, "k_in_the_plane": [0.0, 0.0]}, "first_empty_level": {"shift_eV": -0.053, "share_near_a_fault": 0.39, "k_in_the_plane": [0.0, 0.0]}}, "TASK": {"perfect_gap_eV": 3.276, "narrowing_eV": 0.095, "last_filled_level": {"shift_eV": 0.023, "share_near_a_fault": 0.29, "k_in_the_plane": [0.0, 0.0]}, "first_empty_level": {"shift_eV": -0.072, "share_near_a_fault": 0.44, "k_in_the_plane": [0.0, 0.0]}}, "agreement_on_the_narrowing": "The methods agree on the sign. They span 0.023, or 28% of their mean size."}, "rise_in_an_electron's_potential_energy_across_the_fault_towards_the_cation_face_eV": {"r2SCAN": -0.277, "HSE06": -0.291, "PBEsol": -0.26, "LDA": -0.261}, "at_the_fault_r2SCAN": {"energy_for_each_cell_of_the_plane_meV": 36.9, "area_of_that_cell_ang2": 8.78, "on_the_coarser_mesh_mJ_per_m2": 67.5, "expansion_along_the_normal_ang": 0.014, "layers_by_cubic_or_hexagonal_stacking": "hhhhhhhhhcchhhhhhhhh", "nearest_inequivalent_atoms": [{"element": "N", "height_ang": -5.33, "stacking": "hexagonal", "neighbours_ang": "1 Ga at 1.922, 3 Ga at 1.931", "bader_charge_e": -1.68}, {"element": "Ga", "height_ang": -4.74, "stacking": "hexagonal", "neighbours_ang": "1 N at 1.923, 3 N at 1.931", "bader_charge_e": 1.68}, {"element": "N", "height_ang": -2.81, "stacking": "hexagonal", "neighbours_ang": "1 Ga at 1.923, 3 Ga at 1.930", "bader_charge_e": -1.68}, {"element": "Ga", "height_ang": -2.22, "stacking": "cubic", "neighbours_ang": "1 N at 1.925, 3 N at 1.930", "bader_charge_e": 1.68}, {"element": "N", "height_ang": -0.3, "stacking": "cubic", "neighbours_ang": "1 Ga at 1.925, 3 Ga at 1.932", "bader_charge_e": -1.66}, {"element": "Ga", "height_ang": 0.29, "stacking": "cubic", "neighbours_ang": "1 N at 1.925, 3 N at 1.932", "bader_charge_e": 1.66}, {"element": "N", "height_ang": 2.22, "stacking": "cubic", "neighbours_ang": "1 Ga at 1.925, 3 Ga at 1.932", "bader_charge_e": -1.67}, {"element": "Ga", "height_ang": 2.81, "stacking": "hexagonal", "neighbours_ang": "1 N at 1.922, 3 N at 1.932", "bader_charge_e": 1.67}, {"element": "N", "height_ang": 4.74, "stacking": "hexagonal", "neighbours_ang": "1 Ga at 1.922, 3 Ga at 1.931", "bader_charge_e": -1.68}, {"element": "Ga", "height_ang": 5.33, "stacking": "hexagonal", "neighbours_ang": "1 N at 1.922, 3 N at 1.931", "bader_charge_e": 1.68}]}, "perfect_crystal_r2SCAN": {"space_group": "P6_3mc (186)", "unstrained_cell_to_which_the_indices_refer": {"a_ang": 3.184, "b_ang": 3.184, "c_ang": 5.184, "alpha": 90.0, "beta": 90.0, "gamma": 120.0}, "bulk_modulus_at_fixed_shape_and_sites_GPa": 197, "unstrained_gap_eV": 2.37, "stress_xx_yy_zz_GPa_tension_positive": [-3.3, -3.3, -12.4], "atoms": [{"element": "N", "neighbours_ang": "1 Ga at 1.923, 3 Ga at 1.931", "bader_charge_e": -1.68}, {"element": "Ga", "neighbours_ang": "1 N at 1.923, 3 N at 1.931", "bader_charge_e": 1.68}]}, "structure_r2SCAN": {"space_group": "R3m (160)", "cell_ang": [[3.184, 0.0, 0.0], [1.592, 2.757, 0.0], [-1.592, -0.919, 50.302]], "atoms_ang": ["Ga 0.000 0.000 -0.006", "N 0.000 0.000 1.916", "Ga 1.592 0.919 2.508", "N 1.592 0.919 4.431", "Ga 0.000 0.000 5.023", "N 0.000 0.000 6.946", "Ga 1.592 0.919 7.538", "N 1.592 0.919 9.460", "Ga 0.000 0.000 10.053", "N 0.000 0.000 11.975", "Ga 1.592 0.919 12.567", "N 1.592 0.919 14.490", "Ga 0.000 0.000 15.082", "N 0.000 0.000 17.005", "Ga 1.592 0.919 17.597", "N 1.592 0.919 19.519", "Ga 0.000 0.000 20.112", "N 0.000 0.000 22.034", "Ga 1.592 0.919 22.624", "N 1.592 0.919 24.550", "Ga 3.184 1.838 25.143", "N 3.184 1.838 27.068", "Ga 0.000 0.000 27.663", "N 0.000 0.000 29.586", "Ga 3.184 1.838 30.177", "N 3.184 1.838 32.100", "Ga 0.000 0.000 32.692", "N 0.000 0.000 34.615", "Ga 3.184 1.838 35.207", "N 3.184 1.838 37.129", "Ga 0.000 0.000 37.722", "N 0.000 0.000 39.644", "Ga 3.184 1.838 40.236", "N 3.184 1.838 42.159", "Ga 0.000 0.000 42.751", "N 0.000 0.000 44.674", "Ga 3.184 1.838 45.266", "N 3.184 1.838 47.188", "Ga 0.000 0.000 47.781", "N 0.000 0.000 49.703"]}, "run_times": ["r²SCAN relaxation of the perfect crystal, in the DFT code (4 atoms): 12 s on 8 vCPUs (AMD EPYC).", "r²SCAN relaxation of a fault, with single points of it and of the perfect crystal, in the DFT code (40 atoms): 133 s on 16 vCPUs (AMD EPYC).", "HSE06 single points on r²SCAN's structures, in the DFT code (40 atoms): 34 s on one H200.", "PBEsol search for the perfect crystal's volume, in the DFT code (4 atoms): 4 s on 8 vCPUs (AMD EPYC).", "PBEsol single points on r²SCAN's structures, in the DFT code (40 atoms): 57 s on 16 vCPUs (AMD EPYC).", "LDA search for the perfect crystal's volume, in the DFT code (4 atoms): 4 s on 8 vCPUs (AMD EPYC).", "LDA single points on r²SCAN's structures, in the DFT code (40 atoms): 55 s on 16 vCPUs (AMD EPYC).", "TASK single points on r²SCAN's structures, in the DFT code (40 atoms): 97 s on 16 vCPUs (AMD EPYC)."]}